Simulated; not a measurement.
{"formula": "Ni2RhZnC", "space_group": "P4/mmm", "property": "Bader charges", "method": {"name": "r²SCAN, with Bader's analysis of the density", "program": "our DFT code", "known_error": "In our tests on over 100 crystals, our DFT code's and VASP's mean charges of an element differed by 0.01 e in the median, and by about 0.3 e at most, in perchlorates, where our DFT code's match a calculation with all the electrons."}, "notes": ["A Bader charge is not an oxidation state: in a salt it's usually smaller, and in an alloy it also counts how the atoms share the space.", "Our own script averages the atoms' charges, and gives any maximum of the density on a bond between two like atoms of a non-metal or metalloid to those atoms.", "Electrons between the atoms, as in an electride, count as an atom's unless the density has a maximum there."], "caution": "The crystal's structure or ground state is in some doubt; see the notes after the results.", "structure": {"cell": {"a": 3.76, "c": 3.97}, "sites": [["Ni", "2e", 0, 0.5, 0.5], ["Rh", "1a", 0, 0, 0], ["Zn", "1c", 0.5, 0.5, 0], ["C", "1b", 0, 0, 0.5]], "relaxed_in": "r²SCAN", "starting_structure": "a calculated one from the Alexandria database"}, "values": {"mean_charges_e": {"Ni": 0.28, "Rh": -0.06, "Zn": 0.44, "C": -0.95}, "mean_basin_volumes_Å3": {"Ni": 10.8, "Rh": 15.0, "Zn": 11.9, "C": 7.5}}, "ground_state": {"method": "r²SCAN", "program": "our DFT code", "energy_above_hull_meV_per_atom": 100, "magnetic_order": "none", "kind_of_order_is_decided_in_this_method": false}, "notes_on_the_results": {"notes": ["The remaining notes are on the crystal's structure and ground state.", "The magnetic order is undecided, since the lowest states are too close to rank with confidence."]}, "run_times": {"this_property": ["Our DFT code, r²SCAN single point with Bader charges (5 atoms, 1,568 k-points): 20 s on 4 vCPUs (AMD EPYC)."]}}